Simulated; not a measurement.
{"formula": "Y3Mg2CrS8", "space_group": "R-3m", "property": "altermagnetism and spin splitting", "method": {"name": "r²SCAN", "program": "dft", "known_error": "Its classing of a given order agreed with a second analysis for all 137 antiferromagnets in our tests, so it is as sure as the calculated order and structure."}, "notes": ["These values belong to the calculated collinear order, which may well not be the real one, and another order would have others.", "The remaining notes are on the crystal's structure and ground state.", "r²SCAN can choose the wrong magnetic order, or give one to a crystal that really has none."], "caution": "The crystal's structure or ground state is in some doubt; see the notes after the results.", "structure": {"cell": {"a": 7.756, "c": 18.717}, "sites": [["Y", "9d", 0.5, 0, 0.5], ["Mg", "6c", 0, 0, 0.3741], ["Cr", "3a", 0, 0, 0], ["S", "6c", 0, 0, 0.2455], ["S", "18h", 0.1533, 0.8467, 0.0771]], "relaxed_in": "r²SCAN", "starting_structure": "a calculated one from the Materials Project"}, "values": {"is_altermagnet": false, "largest_spin_moment_within_a_sphere_μB": 2.86}, "ground_state": {"method": "r²SCAN", "program": "dft", "energy_above_hull_meV_per_atom": 60, "magnetic_order": "antiferromagnetic"}, "notes_on_the_results": {"notes": ["In the calculated order, spins are opposed in 2/3 of the Cr–Cr pairs at 7.68 Å and in 2/3 at 7.76 Å. The real crystal's pattern can be another.", "It isn't an altermagnet, since a translation takes one spin's atoms to the other's, which makes the two spins' bands the same at every k-point. None of the orders that were searched is one.", "The remaining notes are on the crystal's structure and ground state.", "Without a U, the gap in r²SCAN of a compound with moments on an open d shell can be several times too narrow."]}}